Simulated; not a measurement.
{"title": "The residual resistivity of amorphous Rh50Ti50", "composition, at.%": {"Rh": 50.0, "Ti": 50.0}, "series": ["The residual resistivity of amorphous Rh–Ti"], "method": "The Kubo–Greenwood formula, summed by our own script on the levels and velocities of plane-wave PAW DFT in VASP 6.6.1, in r²SCAN, PBEsol and LDA, all on structures that PBEsol relaxed at 400 eV on 2×2×2 k-points. Each method has one self-consistent run on each cell, on 8 other inequivalent k-points, at 400 eV, with a Gaussian smearing of 0.1 eV and the PBE PAW datasets Ti_pv and Rh. The runs have no spin, and no moments were tried. A periodic cell conducts perfectly by itself, so each one's conductivity, as a mean over directions, was summed with an added scattering rate η of 0.1 to 0.5 eV (a Lorentzian's half width), and fitted to 1/(ρ + aη) + cη. The result is the cells' mean ρ, and the extrapolation is our own. The atoms are at rest, so it leaves out phonons, as well as grain boundaries, surfaces, spin–orbit coupling and localisation beyond the cell.", "structures found by": "Three glasses of 140 atoms in a cube were quenched on the learned potential PET-MAD-XS, which has no spin, with every mass set to 40 u. Each random packing was held at 3200 K for 4 ps, cooled to 960 K at a fixed volume, in 20 ps, and then further at zero pressure. The learned potential PET-MAD relaxed its atoms, and PBEsol then relaxed those and its volume. That is a far faster quench than any real one, and a deposited film may be less dense, differently ordered, partly crystalline or of several phases.", "our tests": "We haven't tested the size of the glass's cell, or the speed of its quench.", "lab check": "This method missed its lab check on glasses. r²SCAN (or PBEsol, for one with moments) was off by a factor of 1.5 on average, where our limit for passing is 1.35, against the measured resistivities of 14 amorphous alloys of transition metals with Si, Al or N. It was too low for 12 of them, and sevenfold too low for the richest in Si. It also put two of Ti with Si in the wrong order, among three pairs that differ only in composition. All were of two elements, only one had N, and none had Cu, Ru, Rh, Ir, B, C, O or two transition metals.", "results": {"r²SCAN": {"the residual resistivity, in µΩ·cm": 193, "the same from each cell alone, µΩ·cm": [197, 192, 190], "the same from η of 0.2 to 0.6 eV, µΩ·cm": 192, "states at the Fermi level, per eV and atom": 0.76}, "PBEsol": {"the residual resistivity, in µΩ·cm": 180, "the same from each cell alone, µΩ·cm": [185, 178, 176], "the same from η of 0.2 to 0.6 eV, µΩ·cm": 179, "states at the Fermi level, per eV and atom": 0.86}, "LDA": {"the residual resistivity, in µΩ·cm": 176, "the same from each cell alone, µΩ·cm": [181, 174, 172], "the same from η of 0.2 to 0.6 eV, µΩ·cm": 175, "states at the Fermi level, per eV and atom": 0.87}}, "the methods' range, as % of their mean": 9, "each element's rough share of the states at the Fermi level within the atoms' spheres, in r²SCAN, %": {"Rh": 38, "Ti": 62}, "the relaxed cells, in PBEsol": {"density, g/cm³": 8.34, "shortest and typical distance from an atom of the first element to the nearest of the second, Å": {"Rh–Rh": [2.52, 2.7], "Rh–Ti": [2.32, 2.46], "Ti–Ti": [2.62, 2.85]}}, "the first cell": {"vectors, Å": [[12.826, 0.0, 0.0], [0.0, 12.826, 0.0], [0.0, 0.0, 12.826]], "atoms, Å": [["Ti", 9.18, 9.93, 4.87], ["Ti", 2.54, 12.52, 2.18], ["Ti", 4.84, 0.82, 7.86], ["Ti", 6.15, 3.7, 4.17], ["Ti", 10.5, 6.83, 11.53], ["Ti", 10.54, 10.47, 10.73], ["Ti", 2.4, 3.11, 12.26], ["Ti", 3.91, 10.87, 7.82], ["Ti", 7.47, 2.9, 1.55], ["Ti", 0.91, 10.54, 7.76], ["Ti", 8.02, 10.04, 9.51], ["Ti", 1.09, 4.29, 7.82], ["Ti", 4.19, 1.06, 4.51], ["Ti", 1.19, 7.6, 8.21], ["Ti", 8.22, 11.89, 6.85], ["Ti", 5.19, 10.34, 10.47], ["Ti", 9.28, 1.97, 10.12], ["Ti", 0.57, 8.08, 5.3], ["Ti", 9.0, 0.77, 12.71], ["Ti", 11.78, 9.4, 0.24], ["Ti", 9.43, 3.4, 7.9], ["Ti", 7.77, 11.59, 1.66], ["Ti", 7.11, 6.87, 6.12], ["Ti", 6.3, 4.81, 11.66], ["Ti", 1.91, 4.73, 1.9], ["Ti", 1.64, 8.6, 11.09], ["Ti", 5.97, 6.66, 3.48], ["Ti", 10.98, 11.47, 2.83], ["Ti", 3.15, 3.75, 5.18], ["Ti", 4.77, 11.94, 0.07], ["Ti", 11.7, 5.36, 1.75], ["Ti", 2.98, 6.63, 4.27], ["Ti", 8.0, 1.58, 5.67], ["Ti", 10.44, 7.76, 6.21], ["Ti", 4.43, 2.15, 1.77], ["Ti", 11.44, 8.66, 3.1], ["Ti", 0.79, 0.88, 10.84], ["Ti", 4.31, 7.47, 7.28], ["Ti", 9.18, 0.92, 3.02], ["Ti", 7.84, 7.08, 10.01], ["Ti", 1.17, 11.08, 4.65], ["Ti", 4.01, 9.69, 1.91], ["Ti", 8.72, 8.95, 12.58], ["Ti", 3.03, 2.15, 9.6], ["Ti", 1.58, 8.46, 1.13], ["Ti", 9.59, 5.11, 5.67], ["Ti", 0.37, 1.61, 7.74], ["Ti", 11.8, 12.45, 8.99], ["Ti", 4.75, 7.07, 10.3], ["Ti", 10.41, 10.61, 7.5], ["Ti", 4.09, 4.37, 7.88], ["Ti", 2.73, 6.13, 12.21], ["Ti", 12.51, 2.68, 2.57], ["Ti", 5.0, 2.06, 11.83], ["Ti", 0.39, 5.95, 10.61], ["Ti", 2.52, 11.27, 10.6], ["Ti", 5.6, 7.2, 0.48], ["Ti", 6.41, 3.13, 9.22], ["Ti", 11.7, 2.47, 12.28], ["Ti", 0.06, 12.08, 0.38], ["Ti", 0.49, 4.84, 4.61], ["Ti", 11.04, 5.97, 8.64], ["Ti", 6.84, 0.25, 10.55], ["Ti", 11.17, 1.62, 5.15], ["Ti", 6.29, 9.8, 6.32], ["Ti", 8.92, 5.45, 2.66], ["Ti", 6.66, 9.46, 3.39], ["Ti", 1.25, 1.46, 5.07], ["Ti", 4.13, 10.89, 4.61], ["Ti", 9.38, 4.31, 12.52], ["Rh", 6.54, 8.61, 11.39], ["Rh", 7.62, 11.7, 4.17], ["Rh", 7.45, 1.23, 8.08], ["Rh", 2.8, 2.19, 7.09], ["Rh", 6.12, 5.7, 8.56], ["Rh", 6.55, 0.77, 0.69], ["Rh", 10.07, 12.26, 5.16], ["Rh", 2.41, 9.03, 3.65], ["Rh", 9.81, 8.36, 9.38], ["Rh", 2.63, 9.19, 6.41], ["Rh", 11.05, 0.22, 11.35], ["Rh", 6.55, 1.3, 3.45], ["Rh", 6.27, 11.51, 8.46], ["Rh", 6.0, 8.65, 8.6], ["Rh", 11.67, 3.49, 6.79], ["Rh", 8.55, 3.25, 4.04], ["Rh", 11.09, 4.42, 10.69], ["Rh", 8.42, 4.6, 10.07], ["Rh", 9.09, 12.23, 9.44], ["Rh", 0.33, 4.4, 0.01], ["Rh", 10.11, 11.26, 0.35], ["Rh", 11.1, 3.84, 4.05], ["Rh", 5.13, 12.01, 2.6], ["Rh", 12.53, 12.45, 6.32], ["Rh", 7.6, 7.6, 1.89], ["Rh", 2.32, 5.96, 6.52], ["Rh", 5.46, 2.56, 6.26], ["Rh", 8.64, 7.5, 4.31], ["Rh", 8.08, 6.38, 12.47], ["Rh", 11.98, 8.82, 7.84], ["Rh", 5.71, 12.46, 5.89], ["Rh", 8.42, 8.91, 7.15], ["Rh", 4.43, 12.79, 10.19], ["Rh", 12.2, 8.22, 10.38], ["Rh", 12.4, 6.14, 6.64], ["Rh", 11.08, 0.74, 1.35], ["Rh", 0.81, 6.8, 2.95], ["Rh", 7.48, 2.61, 11.72], ["Rh", 2.56, 6.03, 9.43], ["Rh", 2.28, 2.45, 3.12], ["Rh", 7.69, 11.24, 11.84], ["Rh", 11.76, 10.01, 5.28], ["Rh", 2.71, 12.38, 6.1], ["Rh", 9.21, 9.6, 2.34], ["Rh", 7.46, 4.2, 6.58], ["Rh", 4.86, 8.37, 4.84], ["Rh", 11.2, 6.51, 4.11], ["Rh", 0.1, 10.94, 10.76], ["Rh", 10.19, 0.97, 7.42], ["Rh", 2.16, 10.73, 0.21], ["Rh", 0.88, 1.58, 0.81], ["Rh", 10.26, 7.3, 1.2], ["Rh", 4.18, 4.66, 3.08], ["Rh", 3.49, 6.95, 1.75], ["Rh", 1.96, 12.72, 8.68], ["Rh", 4.25, 4.22, 10.43], ["Rh", 0.37, 10.35, 2.36], ["Rh", 0.01, 7.08, 0.04], ["Rh", 0.17, 0.24, 3.26], ["Rh", 11.63, 2.19, 9.44], ["Rh", 8.78, 6.22, 7.84], ["Rh", 2.91, 0.62, 12.32], ["Rh", 3.86, 8.71, 12.21], ["Rh", 6.21, 9.84, 0.87], ["Rh", 6.52, 5.02, 1.65], ["Rh", 3.24, 8.92, 9.24], ["Rh", 5.0, 5.52, 5.7], ["Rh", 4.21, 4.46, 0.45], ["Rh", 0.98, 3.51, 10.2], ["Rh", 10.04, 3.14, 1.7]]}, "run_times": ["melting and quenching, on the learned potential PET-MAD-XS, 3 runs (140 atoms): 902 to 951 s each on 4 vCPUs (AMD EPYC).", "relaxations with the learned potential PET-MAD, and not DFT, 3 runs (140 atoms): 16 to 34 s each on 4 vCPUs (Intel Xeon).", "PBEsol relaxation, in VASP, 8 runs (140 atoms): 984 to 5,077 s each on 32 vCPUs (AMD EPYC).", "r²SCAN single point with optical matrix elements, in VASP, 3 runs (140 atoms): 2,139 to 2,680 s each on 32 vCPUs (AMD EPYC).", "PBEsol single point with optical matrix elements, in VASP, 3 runs (140 atoms): 1,610 to 2,157 s each on 32 vCPUs (AMD EPYC).", "LDA single point with optical matrix elements, in VASP, 3 runs (140 atoms): 1,126 to 1,703 s each on 32 vCPUs (AMD EPYC, Intel Xeon)."]}